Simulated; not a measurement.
{"step": "cyclo[CH(SiCl3)CHCHCHCH]* → (Cp)* + SiCl3*", "abbreviations": {"Cp": "cyclopentadienyl, C5H5"}, "face": "NiSi₂(111)", "about": "Part of a network of reactions for the thermal atomic layer deposition of NiSi2 on itself. The slab was cut from the crystal at rev-vdW-DF2's lattice (a = 5.437 Å), and is 10.9 Å thick, with its lowest 50% of atoms held and Si outermost. In rev-vdW-DF2 it had the lowest surface energy of 18 endings of 9 low-index faces that aren't polar, each in its smallest cell, at chemical potentials midway between those of the film's equilibria with its two neighbouring solids. In rev-vdW-DF2's tests of this slab with Cl, CO and an adatom, a finer k-mesh than the energies' moved an energy of adsorption by up to 0.02 eV (2.5%), a wider cell (where the site was the same) by 0.009 eV (1.1%), and more held layers by 0.01 eV (1.2%), where the percentages are of those energies' mean size.", "method": "Plane-wave PAW DFT in our DFT code. rev-vdW-DF2 made the structures and vibrations, from starts that learned potentials proposed, and r²SCAN+rVV10, optB88-vdW and RPBE are single points on those structures. optB88-vdW is close kin to rev-vdW-DF2, so their agreement shows little, and RPBE has no dispersion, so it binds large fragments too weakly. A star marks what is adsorbed. Each fragment is alone in its cell on a clean face, where a film that grows is crowded and rough. Energies are electronic, with no zero-point energy unless they say so. The slab is Ni36Si72, with its lowest 54 atoms held, in a cell of 1.15 nm² by 30 Å, with a dipole correction. Its k-mesh is 2×2 shifted for structures and 3×3 shifted for energies, which are extrapolated from a Gaussian smearing of 0.2 eV. Each energy had a search for lower electronic states. rev-vdW-DF2's also tested for a magnet, and the other methods have spin only where it found one. Wavenumbers are with the slab held still, so by the reduced mass the stretch of a bond to one of its atoms is too low, by up to about half where that atom is much the lighter. Reactants and products are each at their lowest found, and apart, from runs that aren't among those timed here. For a metal complex that any cycle doses, a whole silane, H2, O2, O3 and N2O, that is only among the forms in which it lands from the gas. Free molecules and solids were relaxed in rev-vdW-DF2 too, in cells and meshes of their own, and each method has one cutoff for them and the slab. Atoms count as bonded within 1.22 times the sum of their covalent radii plus 0.1 Å, and hollows of different stacking aren't told apart.", "search": "The learned potential PET-MAD began 18 scans and 40 guesses with the bonds half made, and refined the lowest, which it also tried at 24 other places. Another learned potential climbed from 32 copies of the lowest tops. DFT tried 3 of the lowest paths, and a lower one may exist. Moves between sites and conformers are taken to be faster than the step. One calculator jumped between all these structures, which is the likely cause of any warning on its trajectory's energy.", "known_errors": ["Against 15 barriers of small molecules on Ru, Rh, Ir and NiAl, derived from measurements (three are those of functionals that match molecular beams, one of them RPBE), the mean absolute error was 0.41 eV (46% of the mean size) in rev-vdW-DF2, 0.50 (55%) in r²SCAN+rVV10, 0.35 (39%) in optB88-vdW and 0.16 (18%) in RPBE. On average rev-vdW-DF2 put the 7 from the gas 0.56 eV (77%) too low, the 5 splittings on the surface 0.29 eV (31%) too low and the 3 recombinations 0.28 eV (22%) too high. In rev-vdW-DF2, 29 differences between them of over 0.2 eV (0.87 on average) were 58% off, and 86% had the right sign. So rev-vdW-DF2 missed our pass mark (0.2 eV and 25%, with differences under 50% off and 85% right in sign). RPBE met it. Trends between faces are barely tested. No measured case had a halogen, a precursor or a large ligand, or was on Mo or a silicide.", "A random 162 steps were searched again on PET-MAD alone, about three times as hard and from another seed. In rev-vdW-DF2 its top was over 0.1 eV lower (about 14% of a typical barrier) in 24, and that much higher in 11. Only 10 of the lower ones were converged saddles that lead to the products, and those were at most 0.5 eV lower.", "As a test of the program alone, VASP made r²SCAN+rVV10 single points on the same structures for 1099 steps of smaller fragments without spin. Its barriers differed from our DFT code's by a mean 0.004 eV (0.6% of their mean size), and by at most 0.03."], "outcome": "The top is a saddle that was converged on DFT's forces, with a negative curvature along its mode. DFT relaxations from its two sides gave the structures before and after it. Those could stop at 0.05 eV/Å, so either may be a shelf and no true minimum.", "top_above_the_reactants_eV": {"rev-vdW-DF2": 1.43, "r²SCAN+rVV10": 1.58, "optB88-vdW": 1.43, "RPBE": 1.56, "range": "0.15 eV, 10% of their mean size (0.15 eV without RPBE)"}, "top_above_the_free_molecule_eV": {"rev-vdW-DF2": -0.06, "r²SCAN+rVV10": -0.07, "optB88-vdW": -0.14, "RPBE": 1.38, "range": "1.52 eV, 368% of their mean size (0.08 eV without RPBE)", "signs": "differ, but only by RPBE's"}, "reaction_energy_eV": {"rev-vdW-DF2": -0.08, "r²SCAN+rVV10": -0.07, "optB88-vdW": -0.13, "RPBE": -0.12, "range": "0.06 eV, of values near zero (0.06 eV without RPBE)", "signs": "agree"}, "rates": {"about": "By transition-state theory, at kT/h over the highest in free energy of the top and the two sides, with no tunnelling, diffusion or count of equivalent paths. Where two fragments meet, a constant is per site, and is to be multiplied by both coverages. The adsorbate's atoms vibrate harmonically on a rigid slab, with imaginary modes and those under 50 cm⁻¹ raised to that, which understates the entropy of what is loosely bound.", "°C": [200, 300, 400], "forward": {"rev-vdW-DF2_zero_point_change_to_the_top_eV": -0.05, "rev-vdW-DF2_prefactor_over_the_top_at_300_°C_per_s": "2.0e+13", "log10_rate_constant_per_s": {"rev-vdW-DF2": [-1.5, 1.2, 3.0], "r²SCAN+rVV10": [-3.1, -0.2, 1.9], "optB88-vdW": [-1.5, 1.2, 3.0], "RPBE": [-2.9, 0.0, 2.1], "range": [1.6, 1.4, 1.1], "range_without_RPBE": [1.6, 1.4, 1.1]}}, "backward": {"rev-vdW-DF2_zero_point_change_to_the_top_eV": -0.02, "rev-vdW-DF2_prefactor_over_the_top_at_300_°C_per_s": "4.5e+11", "log10_rate_constant_per_s": {"rev-vdW-DF2": [-4.3, -1.5, 0.5], "r²SCAN+rVV10": [-5.7, -2.7, -0.6], "optB88-vdW": [-4.7, -1.9, 0.1], "RPBE": [-6.0, -2.9, -0.8], "range": [1.7, 1.4, 1.3], "range_without_RPBE": [1.4, 1.2, 1.1]}}, "from_the_gas": {"about": "Of an ideal gas that is trapped at every collision, and then either leaves or takes this step, on 15 sites a nm².", "collisions_per_site_and_s_at_10_Pa": [5700.0, 5200.0, 4800.0], "log10_chance_per_collision": {"rev-vdW-DF2": [-5.4, -5.4, -5.3], "r²SCAN+rVV10": [-5.3, -5.3, -5.3], "optB88-vdW": [-4.5, -4.7, -4.7], "RPBE": [-20.7, -18.0, -16.1], "range": [16.2, 13.3, 11.4], "range_without_RPBE": [0.9, 0.7, 0.6]}}}, "in_rev-vdW-DF2": {"apart": {"cyclo[CH(SiCl3)CHCHCHCH]*": "C to 1 Si (×2)", "(Cp)*": "C to 1 Si", "SiCl3*": "Si to 1 Si"}, "along_the_path": {"before": {"eV_against_the_top_on_the_structures_mesh": -1.42, "parting_Si2–C5_Å": 1.87, "bonded": "C to 1 Si (×2)"}, "top": {"eV_against_the_top_on_the_structures_mesh": 0.0, "parting_Si2–C5_Å": 2.1, "bonded": "Si to 1 Si; C to 1 Si"}, "after": {"eV_against_the_top_on_the_structures_mesh": -1.21, "parting_Si2–C5_Å": 3.84, "bonded": "Si to 1 Si; C to 1 Si"}}, "at_the_top": {"bonds_to_the_slab_Å": {"Si2–Si(s)": [2.63], "C7–Si(s)": [2.0]}, "own_bonds_Å": {"Cl1–Si2": 2.18, "Si2–Cl3": 2.09, "Si2–Cl4": 2.13, "Si2–C5": 2.1, "C5–C7": 1.52, "C7–C9": 1.45, "C9–C11": 1.39, "C5–C13": 1.43, "C11–C13": 1.4}, "bader_charge_e": -0.58, "bader_charges_e": {"Cl1": -0.71, "Si2": 2.21, "Cl3": -0.74, "Cl4": -0.72, "C5": -0.4, "C7": -0.51, "C9": -0.01, "C11": 0.0, "C13": -0.01}, "work_function_eV": {"clean": 4.74, "with_it": 5.0}, "largest_move_of_a_slab_atom_Å": 0.14, "wavenumbers_cm-1": "43i 34 41 56 85 97 109 124 132 151 183 204 223 247 294 369 417 494 543 645 755 795 802 842 876 901 936 982 1015 1064 1071 1091 1201 1243 1320 1410 1453 2861 2916 3110 3117 3136", "structure_Å": "Cl1 0.00 0.00 2.59; Si2 2.17 0.18 2.72; Cl3 2.70 2.15 3.20; Cl4 2.14 -0.75 4.64; C5 3.94 -0.81 2.21; H6 4.16 -0.13 1.36; C7 3.68 -2.28 1.94; H8 2.63 -2.63 1.92; C9 4.50 -2.99 2.91; H10 4.46 -4.07 3.06; C11 5.29 -2.10 3.61; H12 6.03 -2.36 4.37; C13 5.00 -0.80 3.18; H14 5.52 0.11 3.50; Si(s) 2.09 0.66 0.13; Si(s) 4.06 -2.61 0.00"}}, "notes": ["cyclo[CH(SiCl3)CHCHCHCH]* is taken as it lands from the gas, with no full bond from its Si to the slab. A form with one may be much lower, and may be the one in which it lands on another face."], "run_times": ["a search for a fragment's poses with the learned potential PET-MAD (122 atoms): 1,440 s on 16 vCPUs (AMD EPYC).", "a search for a step's saddles with the learned potential PET-MAD (122 atoms): 3,165 s on 16 vCPUs (AMD EPYC).", "rev-vdW-DF2 search for a saddle and its ends in our DFT code, with the learned potential PET-MAD choosing the steps, 2 runs (122 atoms): 1,151 to 4,867 s each on 16 vCPUs (AMD EPYC).", "rev-vdW-DF2 relaxation of a slab in our DFT code (108 atoms): 33 s on 16 vCPUs (AMD EPYC).", "rev-vdW-DF2 single point on a slab in our DFT code, with a search for lower electronic states, 3 runs (108 to 122 atoms): 26 to 335 s each on 16 vCPUs (AMD EPYC).", "r²SCAN+rVV10 single point on a slab in our DFT code, with a search for lower electronic states, 2 runs (108 to 122 atoms): 154 to 241 s each on 16 vCPUs (AMD EPYC).", "optB88-vdW single point on a slab in our DFT code, with a search for lower electronic states, 2 runs (108 to 122 atoms): 47 to 97 s each on 16 vCPUs (AMD EPYC).", "RPBE single point on a slab in our DFT code, with a search for lower electronic states, 2 runs (108 to 122 atoms): 34 to 79 s each on 16 vCPUs (AMD EPYC, Intel Xeon).", "searches for saddles and their ends with a learned potential, and not DFT (122 atoms): 35 s on one shared H100.", "rev-vdW-DF2 force constants of an adsorbate by finite differences in our DFT code, 3 runs (122 atoms): 632 to 817 s each on 16 vCPUs (Intel Xeon)."]}